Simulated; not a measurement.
{"formula": "Pd4Sn3Si", "space_group": "Pm", "property": "optical response and colour of a metal", "method": {"name": "r²SCAN", "program": "dft", "known_error": "In our tests on 21 metals, its reflectance near 633 nm missed the measured one by 4 percentage points in the median, but by 19 to 28 in copper, TiN and AuAl₂, and in an earlier test by 38 in VN."}, "notes": ["The spectrum is that of independent particles, without local fields or spin–orbit coupling. The free electrons' damping isn't calculated, but taken as 0.1 eV. The transitions between bands are smeared by 0.1 eV, and their lifetimes, which would smooth peaks and dips, are left out.", "A reflectance is a flat surface's at normal incidence, and the colour is that of its mirror reflection in daylight. They and ε are means over polarisations. The film is free-standing and has that mean ε, and the sunlight is AM1.5G. The sphere is far smaller than the wavelength, and a value for a range is a mean over photon energy.", "The lowest plasmon is taken as the first energy at which ε₁ rises through zero with an ε₂ under 2, or under 5 if that zero is sharp. The strongest peak of energy loss can lie far higher. Over 8 eV ε₁ often grazes zero, so the plasmon can be many eV wide, and another zero could have counted. Its energy hasn't been tested against measurement."], "structure": {"cell": {"a": 6.157, "b": 3.695, "c": 6.461, "beta": 90.17}, "sites": [["Pd", "1a", 0, 0, 0], ["Pd", "1a", 0.4485, 0, 0.1043], ["Pd", "1b", -0.0026, 0.5, 0.5846], ["Pd", "1b", 0.4684, 0.5, 0.4554], ["Sn", "1a", 0.297, 0, 0.7031], ["Sn", "1a", 0.7865, 0, 0.3648], ["Sn", "1b", 0.6843, 0.5, 0.8756], ["Si", "1b", 0.1747, 0.5, 0.2062]], "relaxed_in": "r²SCAN", "starting_structure": "a calculated one from the Open Quantum Materials Database"}, "values": {"unscreened_plasma_energy_of_free_electrons_eV": 5.04, "least_unscreened_plasma_energy_over_polarisations_eV": 4.61, "polarisation_of_plasmon_and_onset": "in the direction in which the crystal conducts best", "lowest_plasmon_eV": 15.49, "interband_onset_eV": null, "reflectance_percent": {"450 nm": 57, "550 nm": 58, "633 nm": 59, "650 nm": 58}, "permittivity_at_633_nm": {"ε1": -1.6, "ε2": 26}, "interband_ε2": {"0.5 eV": 38, "0.75 eV": 28, "1 eV": 31, "1.25 eV": 28, "1.5 eV": 25, "2 eV": 25, "3 eV": 14, "5 eV": 7.7}, "plasmonic_quality_−ε1/ε2_at_633_nm": 0.06, "colour_CIELAB": {"L*": 81, "a*": 0, "b*": 1, "C*": 1}, "sunlight_absorbed_by_an_opaque_piece_percent": 39, "daylight_through_a_10_nm_film_percent": 20, "width_of_hyperbolic_range_eV": 0.0, "absorption_of_a_small_sphere_in_water_um2_per_um3": {"400 to 700 nm": 14, "700 to 1350 nm": 5.0}, "mean_interband_ε2_from_800_to_2500_nm": 29}, "ground_state": {"method": "r²SCAN", "program": "dft", "energy_above_hull_meV_per_atom": 35, "magnetic_order": "none"}, "notes_on_the_results": {"notes": ["The free electrons' plasma energy is 5.04 eV (5.5 along b, 5.0 nearly perpendicular to the bc plane and 4.6 at 5° from c). The plasmon is given for light polarised in the direction in which the crystal conducts best. With the transitions between bands, the lowest plasmon lies at 15.49 eV, where that polarisation's ε₁ rises through zero and ε₂, with the free electrons' part, is 1.1.", "For light polarised in the direction in which the crystal conducts best, the ε₂ of the transitions between bands is already over 1 at 0.3 eV, the lowest energy that is looked at, so no onset is given. A clear window, in which it stays under 1 just above the plasmon, is looked for only where the plasmon lies under 5 eV.", "At 633 nm, by axis, ε is −6.5 + 26i along b, −0.41 + 24i nearly perpendicular to the ab plane and 2.0 + 27i at 6° from a. Depending on the polarisation, the reflectance runs from 55 to 63%, a contrast of 7 points by the unrounded values.", "The absorption of a small sphere of it in water has no strong, clear peak between 0.5 and 5 eV, but rises to 69 μm² per μm³ by 5 eV. The sphere's plasmon needs ε₁ near −3.5 and a small ε₂.", "From 0.89 eV to 2.43 eV, ε₁ is negative for one polarisation and positive for another. But to count as hyperbolic it has to be larger in size than ε₂ in both, and no such range is 0.05 eV wide. Within that stretch it comes nearest at 1.47 eV, where ε is −5.2 + 28i along b and 4.7 + 26i at 20° from c."]}, "run_times": {"this_property": ["r²SCAN single point with independent-particle optics (8 atoms, 400 k-points, 200-point k-mesh for the optics, 125 bands, k·p interpolation between the k-points): 2.2 min on 4 vCPUs (AMD EPYC)."]}}